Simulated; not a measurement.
{"formula": "C14H12CdN6O2S2", "space_group": "P2_1/c", "property": "spin–orbit splittings at the band edges", "method": {"name": "r²SCAN with spin–orbit coupling", "program": "dft", "known_error": "In our tests on 11 semiconductors with no atom heavier than tellurium, r²SCAN's split-off energies were typically 5% under the measured ones (in Carrier and Wei, arXiv:cond-mat/0403409), while its gaps are usually too narrow, and its spin splittings have had only one test against measurement (Sakano et al., arXiv:1205.3005)."}, "notes": ["The bands, and so the gap, were made self-consistent with spin–orbit coupling, with no atom moved.", "The crystal has an inversion, which with time reversal keeps every level twofold, so no band's spins are split.", "Coordinates of k are in the reciprocal axes of the conventional cell.", "The remaining notes are on the crystal's structure and ground state.", "The gap in r²SCAN+rVV10 is typically 20 to 30% too narrow, by our tests."], "values": {"r²SCAN_gap_without_the_coupling_eV": 2.59, "r²SCAN_gap_with_the_coupling_eV": 2.58, "valence_top_at": "near k = (0.33, 0, −0.5)", "conduction_bottom_at": "zone-boundary point k = (0.5, 0, 0)", "valence_spin_splitting_meV": 0, "valence_spin_splitting_coefficient_α_eV_Å": 0, "conduction_spin_splitting_meV": 0, "conduction_spin_splitting_coefficient_α_eV_Å": 0}, "structure": {"cell": {"a": 11.541, "b": 9.365, "c": 8.068, "beta": 110.66}, "sites": [["Cd", "2a", 0, 0, 0], ["C", "4e", 0.0751, 0.1659, 0.4021], ["C", "4e", 0.2159, 0.0382, 0.8388], ["C", "4e", 0.2272, 0.6822, 0.4701], ["C", "4e", 0.322, 0.0128, 0.8005], ["C", "4e", 0.3331, 0.7164, 0.4356], ["C", "4e", 0.3834, 0.6165, 0.3523], ["C", "4e", 0.5001, 0.6559, 0.3216], ["O", "4e", 0.4522, 0.2258, 0.6297], ["N", "4e", 0.0214, 0.2425, 0.9436], ["N", "4e", 0.1706, 0.5558, 0.4246], ["N", "4e", 0.4517, 0.0607, 0.2595], ["H", "4e", 0.1654, 0.1372, 0.7993], ["H", "4e", 0.1845, 0.7431, 0.0338], ["H", "4e", 0.3537, 0.095, 0.7322], ["H", "4e", 0.3772, 0.6808, 0.9735], ["H", "4e", 0.3755, 0.09, 0.2859], ["H", "4e", 0.4875, -0.0383, 0.2976], ["S", "4e", 0.151, 0.0382, 0.3467]], "relaxed_in": "r²SCAN+rVV10", "starting_structure": "a measured one from the Crystallography Open Database"}, "ground_state": {"method": "r²SCAN+rVV10", "program": "dft", "energy_above_hull_meV_per_atom": 202, "magnetic_order": "none"}, "notes_on_the_results": {"notes": ["Without the coupling, neither edge is a threefold level that lies clear of the other bands, so no split-off energy is given.", "The remaining notes are on the crystal's structure and ground state.", "Its volume ends 7% smaller than in the measured structure from which it began. The calculation leaves out thermal and zero-point expansion."]}, "run_times": {"this_property": ["r²SCAN single point, 2 runs (74 atoms): 13 s (18 k-points) and 17 s (48 k-points) on 16 vCPUs (AMD EPYC).", "r²SCAN single point with band energies, 3 runs (74 atoms, 18 k-points): from 23 s (bands at 35 k-points) to 38 s (bands at 63 k-points) on 16 vCPUs (AMD EPYC), summing to 91 s.", "r²SCAN+SOC single point with band energies (74 atoms, 18 k-points, with a search for the band edges over many further k-points): 49 s on 16 vCPUs (AMD EPYC).", "Together these used 45 vCPU-minutes."]}}